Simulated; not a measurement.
{"material": "amorphous Si₅₂B₃₇Mg₁₁ oxynitride with 17% N", "family": "silicate glasses and oxynitrides", "design": {"base": "Si", "second": "Mg", "second_percent": 11, "third": "B", "third_percent": 37, "fourth": null, "fourth_percent": 0, "nitrogen": 17}, "nominal_atomic_percent": {"B": 14.39, "Mg": 4.28, "N": 10.39, "O": 50.72, "Si": 20.22}, "method": "One cell of this glass, which learned potentials quenched from the melt and DFT then relaxed. One cell's values scatter about the glass's. Springs kept the hot anions from pairing. So fast a quench leaves more disorder than a real glass has, and the composition may really crystallise or unmix. VASP then calculated the cells in r²SCAN+rVV10 at one k-point, without spin. A cell counts as relaxed if no force is over 0.15 eV/Å. A learned potential proposes how the ions follow a strain or a field, and directions in which it slides are pinned. That can leave one cell's modulus a fifth too high. The moduli are Voigt's averages, an upper bound. Neighbours are counted within 1.32 times the cation's usual distance to its three nearest anions, and their means are over the cations. The mean bond length averages each kind of bond's median. The formation energy is from the elements' crystals and molecules, whose runs had their own cutoff and k-meshes, with no correction. The electrons' responses are plain r²SCAN's. The spectrum is of independent electrons on a finer mesh, with the empty bands raised by HSE06's shift. Tauc's line is fitted where α is 30,000 to 200,000 per cm, and no gap is given where it ends well below the cells' lowest transitions. The index is at 633 nm, from ε∞ in a finite field, with that spectrum's dispersion.", "check_against_measurements": {"summary": "Against measurements on dense films and bulk glasses of oxides and oxynitrides, this method's mean error, and its root-mean-square error in a change, were: density 1% low and 5% (45 cases); Young's modulus 18% low and 21% (29 cases); index 1% high and 3% (34 cases); dielectric constant κ 3% low and 37% (76 cases); Tauc gap 13% low and 23% (31 cases, and 1 with no value). Over amorphous materials of all sorts, they were 1% high and 2% for 50 bond lengths, and 1% high and 13% for 53 coordination numbers. No formation energy or thermal conductivity was compared.", "properties": {"density": {"bar": "met", "least_change_taken_as_resolved": "12%"}, "Young's modulus": {"bar": "missed, with an error in a change of 21% (23% among films), against a bar of 11% and 64% for predicting no change", "least_change_taken_as_resolved": "26%"}, "refractive index": {"bar": "missed, with an error in a change of 4.1% among films, against a bar of 3.5% and 19% for predicting no change", "least_change_taken_as_resolved": "7%"}, "dielectric constant κ": {"bar": "missed, with an error in a change of 37% (45% among films), against a bar of 15% and 90% for predicting no change", "least_change_taken_as_resolved": "57%"}, "Tauc gap": {"bar": "missed, with an error in a change of 23%, against a bar of 9% and 39% for predicting no change", "least_change_taken_as_resolved": "26%"}, "mean bond length": {"bar": "missed, with an error in a change of 2.7% among films, against a bar of 2% and 22% for predicting no change", "least_change_taken_as_resolved": "4%"}, "mean coordination number": {"bar": "missed, with an error in a change of 13% (15% among films), against a bar of 10% and 69% for predicting no change", "least_change_taken_as_resolved": "17%"}}}, "caution": "Some of these results are doubtful; see the notes after them.", "atoms_in_the_cell": {"B": 15, "Mg": 4, "N": 11, "O": 52, "Si": 21}, "density_g_per_cm3": 2.376, "youngs_modulus_gpa": 74.873, "mean_coordination": 3.7, "mean_bond_length_angstrom": 1.616, "formation_energy_ev_per_atom": -2.433, "bulk_modulus_gpa": 49.32, "shear_modulus_gpa": 30.022, "failures": [], "structure_from_the_learned_potential": {"cubic_cell_side_angstrom": 10.875, "positions_angstrom": {"B": [[0.554, 9.229, 2.116], [2.101, 2.224, 2.875], [3.952, 5.052, 6.655], [0.252, 0.813, 1.731], [8.634, 6.364, 8.845], [7.091, 10.824, 9.568], [1.952, 3.052, 10.01], [7.084, 3.465, 4.354], [8.268, 6.579, 0.579], [0.521, 4.3, 2.396], [7.128, 0.936, 3.875], [2.791, 4.59, 2.94], [9.157, 4.605, 1.617], [0.143, 7.937, 0.08], [5.826, 4.751, 4.884]], "Mg": [[10.218, 1.957, 10.036], [8.754, 2.152, 2.263], [10.634, 7.876, 4.307], [6.486, 8.409, 9.847]], "N": [[4.724, 5.404, 5.436], [1.077, 7.831, 7.992], [3.653, 10.317, 4.124], [3.483, 7.972, 4.612], [2.807, 5.965, 6.613], [3.174, 9.61, 6.999], [7.954, 2.31, 4.287], [8.094, 5.954, 10.166], [6.618, 10.262, 10.76], [1.68, 3.6, 2.818], [6.214, 4.25, 3.51]], "O": [[0.408, 8.08, 1.409], [1.252, 9.05, 3.312], [8.939, 5.939, 1.597], [10.033, 3.953, 2.471], [2.587, 5.642, 3.765], [0.409, 5.116, 7.661], [4.811, 0.49, 1.809], [9.533, 1.059, 6.199], [3.913, 4.498, 2.172], [4.259, 3.986, 7.415], [3.352, 2.027, 3.377], [2.806, 6.436, 0.413], [8.791, 8.184, 3.73], [6.082, 4.748, 0.715], [10.841, 10.345, 1.698], [6.963, 10.161, 8.336], [5.154, 7.748, 0.346], [0.312, 6.671, 10.447], [7.963, 8.776, 6.257], [6.942, 3.665, 9.315], [1.228, 1.973, 9.897], [6.847, 4.124, 5.575], [10.227, 1.618, 1.137], [5.747, 1.161, 4.18], [3.234, 8.685, 1.743], [3.181, 8.495, 9.768], [0.744, 5.505, 1.801], [3.289, 3.122, 9.647], [8.707, 5.498, 7.829], [5.581, 9.404, 6.015], [10.698, 8.964, 10.154], [1.372, 1.154, 2.44], [9.688, 3.271, 8.816], [5.672, 6.583, 2.55], [7.743, 1.202, 9.514], [1.408, 4.25, 10.522], [1.092, 0.346, 6.32], [10.115, 9.664, 5.193], [1.779, 10.405, 8.77], [5.361, 1.856, 8.548], [7.456, 2.197, 7.046], [0.503, 6.739, 5.546], [3.07, 1.614, 7.411], [7.585, 7.714, 0.87], [8.405, 3.737, 0.832], [9.546, 3.656, 6.182], [10.114, 9.934, 7.813], [7.739, 10.678, 4.441], [7.318, 0.827, 2.305], [6.205, 7.75, 8.094], [6.16, 9.282, 2.353], [9.126, 7.642, 8.706]], "Si": [[10.458, 10.677, 6.409], [6.159, 7.843, 1.691], [1.154, 6.384, 6.945], [8.63, 2.341, 5.94], [3.517, 7.876, 0.342], [5.466, 4.973, 2.202], [4.047, 9.346, 5.552], [6.279, 10.707, 1.461], [2.925, 8.976, 3.337], [3.976, 2.645, 8.279], [6.93, 2.245, 8.537], [9.852, 4.326, 7.651], [6.647, 8.972, 7.183], [8.481, 9.309, 4.804], [2.379, 8.909, 8.39], [4.404, 0.782, 3.376], [7.334, 4.475, 10.592], [3.348, 6.351, 5.007], [1.378, 5.677, 0.309], [2.311, 0.208, 7.373], [10.474, 8.549, 8.567]]}}, "structure_relaxed_by_dft": {"cubic_cell_side_angstrom": 10.865, "positions_angstrom": {"B": [[0.544, 9.208, 2.112], [2.102, 2.231, 2.897], [3.962, 5.047, 6.655], [0.27, 0.814, 1.729], [8.617, 6.354, 8.83], [7.093, 10.814, 9.56], [1.95, 3.031, 9.998], [7.092, 3.48, 4.341], [8.266, 6.58, 0.569], [0.509, 4.288, 2.419], [7.128, 0.945, 3.87], [2.777, 4.593, 2.947], [9.142, 4.597, 1.632], [0.12, 7.913, 0.085], [5.834, 4.754, 4.878]], "Mg": [[10.192, 1.944, 10.028], [8.758, 2.158, 2.268], [10.625, 7.859, 4.307], [6.436, 8.437, 9.817]], "N": [[4.723, 5.4, 5.426], [1.075, 7.819, 8.0], [3.65, 10.312, 4.125], [3.484, 7.966, 4.611], [2.814, 5.962, 6.622], [3.171, 9.601, 6.999], [7.952, 2.316, 4.282], [8.104, 5.937, 10.154], [6.59, 10.281, 10.747], [1.674, 3.598, 2.84], [6.203, 4.239, 3.497]], "O": [[0.37, 8.052, 1.422], [1.24, 9.02, 3.315], [8.906, 5.927, 1.606], [10.007, 3.941, 2.502], [2.573, 5.652, 3.767], [0.415, 5.104, 7.667], [4.798, 0.508, 1.817], [9.526, 1.059, 6.183], [3.9, 4.519, 2.171], [4.268, 3.975, 7.411], [3.354, 2.043, 3.409], [2.788, 6.442, 0.417], [8.79, 8.177, 3.705], [6.075, 4.743, 0.71], [10.859, 10.333, 1.674], [6.966, 10.125, 8.335], [5.147, 7.747, 0.347], [0.29, 6.647, 10.439], [7.955, 8.757, 6.232], [6.928, 3.656, 9.309], [1.208, 1.961, 9.881], [6.878, 4.161, 5.566], [10.228, 1.621, 1.141], [5.749, 1.158, 4.187], [3.215, 8.694, 1.739], [3.192, 8.498, 9.758], [0.728, 5.483, 1.799], [3.296, 3.091, 9.642], [8.699, 5.49, 7.809], [5.577, 9.413, 6.01], [10.672, 8.948, 10.149], [1.382, 1.152, 2.457], [9.662, 3.258, 8.802], [5.68, 6.582, 2.542], [7.767, 1.193, 9.485], [1.427, 4.239, 10.509], [1.094, 0.347, 6.315], [10.11, 9.651, 5.18], [1.77, 10.396, 8.77], [5.371, 1.836, 8.532], [7.453, 2.203, 7.027], [0.514, 6.741, 5.554], [3.072, 1.612, 7.398], [7.58, 7.722, 0.841], [8.398, 3.722, 0.837], [9.564, 3.649, 6.167], [10.104, 9.924, 7.8], [7.746, 10.675, 4.429], [7.314, 0.844, 2.296], [6.189, 7.728, 8.071], [6.154, 9.285, 2.347], [9.106, 7.636, 8.684]], "Si": [[10.449, 10.667, 6.397], [6.166, 7.844, 1.683], [1.161, 6.372, 6.954], [8.63, 2.346, 5.924], [3.509, 7.876, 0.347], [5.457, 4.971, 2.195], [4.043, 9.341, 5.548], [6.265, 10.714, 1.462], [2.916, 8.972, 3.34], [3.988, 2.634, 8.27], [6.94, 2.242, 8.523], [9.844, 4.322, 7.642], [6.646, 8.955, 7.165], [8.476, 9.3, 4.784], [2.375, 8.899, 8.388], [4.397, 0.794, 3.388], [7.333, 4.467, 10.584], [3.341, 6.345, 5.012], [1.368, 5.662, 0.31], [2.31, 0.208, 7.372], [10.455, 8.537, 8.558]]}}, "notes_on_the_results": {"known_limit": "Over the 6 cells of amorphous Si₅₂B₃₇Mg₁₁ oxynitride with 17% N, 5 of the 86 B atoms have only two neighbours. The learned potential's fast quench often leaves such atoms, so boron's coordination here, and the properties that depend on it, needn't be a real glass's."}, "run_times": ["melt and quench on the learned potential PET-MAD-S 1.6 (with VASP's single points, to correct its pressure), 6 runs (98 to 103 atoms): 6,618 to 7,263 s each on 4 vCPUs (AMD EPYC).", "r²SCAN+rVV10 relaxation in VASP, 6 runs (98 to 103 atoms): 182 to 350 s each on 16 vCPUs (AMD EPYC, Intel Xeon).", "r²SCAN response to a field in VASP, 4 runs (98 to 102 atoms): 997 to 1,699 s each on 16 vCPUs (AMD EPYC).", "r²SCAN+rVV10 force constants in VASP, 4 runs (98 to 102 atoms): 416 to 735 s each on 16 vCPUs (AMD EPYC, Intel Xeon).", "r²SCAN+rVV10 elastic constants in VASP, 6 runs (98 to 103 atoms): 388 to 953 s each on 16 vCPUs (AMD EPYC).", "HSE06 levels in VASP, 4 runs (98 to 102 atoms): 158 to 179 s each on 16 vCPUs (AMD EPYC, Intel Xeon).", "r²SCAN optical spectrum in VASP, 4 runs (98 to 102 atoms): 373 to 710 s each on 16 vCPUs (AMD EPYC, Intel Xeon).", "r²SCAN response to a field in VASP (again, by damped steps, as the Born charges had missed their sum rule) (102 atoms): 2,164 s on 16 vCPUs (AMD EPYC)."]}